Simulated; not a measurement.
{"formula": "Bi3(TeO6)(BO3)", "space_group": "P6_3", "property": "relaxed structure and ground state", "method": {"name": "B3LYP", "program": "dft", "in_general": "The crystal is relaxed with density functional theory in a plane-wave PAW code, using B3LYP, a hybrid functional that was fitted to molecules, with a fifth of exact exchange, with spin. DFT starts from a learned potential's guess (PET-MAD or PET-OMat) where that lies near the starting structure, and from the starting structure too where the guess goes far. A few collinear magnetic orders are tried wherever a moment survives, and the relaxation keeps the starting symmetry unless such an order lowers it. All this is at 0 K, for perfectly ordered crystals, without zero-point energy, spin–orbit coupling, a Hubbard U or long-range dispersion forces. Here r²SCAN relaxes each crystal first and searches its magnetic orders. B3LYP then relaxes it again on a coarser k-mesh, and its energy is corrected to the usual mesh by the change that r²SCAN shows between the two. In HSE06, where we tested it, that leaves an error of about 2 meV per atom in an insulator, and up to 20 in a metal. Where both functionals give a crystal no moments and a gap of over 0.15 eV, and r²SCAN shows that the coarser mesh displaces its structure, that is corrected in the same way.", "caveats": ["Spin–orbit coupling, which is left out, may narrow this gap. In our tests on 266 insulators with bismuth, pooled over methods from PBE and r²SCAN to hybrids and G₀W₀, it took 0.45 eV off the gap in the median, and up to 1.7."]}, "structure": {"cell": {"a": 8.956, "c": 5.947}, "sites": [["Bi", "6c", 0.0411, 0.3436, 0], ["B", "2a", 0, 0, 0.1843], ["Te", "2b", "1/3", "2/3", 0.5179], ["O", "6c", 0.0864, 0.1773, 0.6819], ["O", "6c", 0.1276, 0.585, 0.7035], ["O", "6c", 0.2161, 0.7547, 0.3326]], "relaxed_in": "B3LYP", "starting_structure": "a measured one from the Crystallography Open Database", "before_relaxation": {"space_group": "P6_3", "cell": {"a": 8.751, "c": 5.898}, "sites": [["Bi", "6c", 0.0479, 0.3462, 0], ["B", "2a", 0, 0, 0.1819], ["Te", "2b", "1/3", "2/3", 0.5256], ["O", "6c", 0.0804, 0.1813, 0.6736], ["O", "6c", 0.126, 0.5853, 0.7111], ["O", "6c", 0.2135, 0.7536, 0.339]]}}, "values": {"volume_Å3_per_atom": 14.75, "density_g_per_cm3": 7.31, "formation_energy_eV_per_atom": -1.452, "band_gap_eV": 4.51, "least_direct_gap_eV": 4.62, "magnetic_order": "none"}, "measured": ["Measured at an unlisted temperature: a = 8.751 Å and c = 5.898 Å (Xia et al., Journal of the American Chemical Society, 2016; COD 4125285). The relaxed volume is 5.6% larger. In the measured cell, the relaxed fractional coordinates put every atom within 0.10 Å of its measured place."], "notes_on_the_results": {"notes": ["Relaxed Bi₃(TeO₆)(BO₃): space group P6_3, 28 atoms in the primitive cell, 14.75 Å³ per atom, 7.31 g/cm³", "Neighbours: Bi has 6 O at 2.25 to 2.59 Å. B has 3 O at 1.38 Å. Te has 6 O (3 at 1.94 and 3 at 1.95 Å) [TeO₆ octahedron, angles 83 to 96°]. O1 has 1 B at 1.38 Å and 2 Bi at 2.27 and 2.56 Å. O2 has 1 Te at 1.95 Å and 2 Bi at 2.26 and 2.59 Å. O3 has 1 Te at 1.94 Å and 2 Bi at 2.25 and 2.54 Å.", "Formation energy: −1.452 eV per atom, from rhombohedral Bi (space group R-3m), α-rhombohedral B (space group R-3m), trigonal Te (space group P3_121) and O₂ molecules.", "Magnetism: no moments.", "r²SCAN had relaxed the crystal to 14.05 Å³ per atom.", "Band gap (B3LYP): 4.51 eV, indirect, from a point near k = (0, 0, 0.18) to Γ. At their nearest, the two edges' k-points lie 0.19 Å⁻¹ apart. The least direct gap is 4.62 eV, at a point near k = (0, 0, 0.25). Spin–orbit coupling, which is left out, may narrow this gap. In our tests on 266 insulators with bismuth, pooled over methods from PBE and r²SCAN to hybrids and G₀W₀, it took 0.45 eV off the gap in the median, and up to 1.7. On this structure r²SCAN's gap is 3.38 eV, and its least direct gap is 3.49 eV. Here k is in the reciprocal axes of the conventional cell."]}, "run_times": {"this_calculation": ["r²SCAN single point, 2 runs (28 atoms): 14 s (12 k-points) and 35 s (36 k-points, spin-polarised) on 4 vCPUs.", "r²SCAN single point, 2 runs (28 atoms, 175 k-points): 12 to 21 s each on 16 vCPUs (AMD EPYC).", "r²SCAN relaxation (28 atoms, 36 k-points, 7 steps): 17 s on 16 vCPUs (AMD EPYC).", "B3LYP relaxation (28 atoms, 12 k-points, 10 steps): 2.0 min on 16 vCPUs (Intel Xeon).", "r²SCAN single point with band energies, 2 runs (28 atoms, 36 k-points): 8 s (bands at 15 k-points) and 36 s (bands at 53 k-points) on 16 vCPUs.", "r²SCAN single point with band energies (28 atoms, 36 k-points, bands at 5 k-points): 19 s on 4 vCPUs (Intel Xeon).", "B3LYP single point with band energies (28 atoms, 36 k-points, bands at 3 k-points): 2.8 min on 16 vCPUs (Intel Xeon).", "Together these used 1.8 vCPU-hours."]}}